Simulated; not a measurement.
{"formula": "MnRh3S4", "space_group": "P-43m", "property": "magnetic moments under pressure", "method": {"name": "r²SCAN, from cells of slightly less and more volume with the shape and atoms relaxed, at 0 K", "program": "dft", "known_error": "In our tests of r²SCAN on three strongly magnetic metals, the net moment's fall with pressure was within 12% of the measured one in two of them, but three times too small in YFe₂, and in 29 crystals whose d ln m/d ln V was 1 or more, another meta-GGA found no magnetic order in half, and typically differed by a factor of two in the rest."}, "notes": ["The remaining notes are on the crystal's structure and ground state.", "Without a U, r²SCAN can turn an insulating sulfide or selenide with moments into a metal, as r²SCAN did GaV₄S₈ in our tests, though most such metals had no gap in HSE06 either.", "r²SCAN can give a metal moments that are too large, or that the real one lacks, and can choose the wrong order."], "caution": "Some of these results are doubtful; see the notes after them.", "structure": {"cell": {"a": 5.385}, "sites": [["Mn", "1a", 0, 0, 0], ["Rh", "3d", 0.5, 0, 0], ["S", "4e", 0.2362, 0.2362, 0.2362]], "relaxed_in": "r²SCAN", "starting_structure": "a calculated one from the Alexandria database"}, "values": {"log_moment_slope_with_log_volume": null, "hydrostatic_bulk_modulus_GPa": 55.8}, "ground_state": {"method": "r²SCAN", "program": "dft", "energy_above_hull_meV_per_atom": 284, "magnetic_order": "antiferromagnetic", "kind_of_order_is_decided_in_this_method": false}, "notes_on_the_results": {"notes": ["With 2% less and more volume (steps of 0.02 in ln V), and the shape and atoms relaxed, in the same magnetic order, the pressure changes by +1.09 and −1.14 GPa, which is a bulk modulus of 55.8 GPa.", "The integral of the spin density's size, which is 0.34 μB per atom, changes by +6.90% when squeezed and by −3.00% when stretched. Those make no single slope, as where the spin state changes. The squeezed side alone gives a d ln m/d ln V of −3.45 and the stretched side −1.50, and neither counts as a result.", "In this method a strain lowers the structure's energy, so it is mechanically unstable, and these results are for it with its symmetry kept.", "The remaining notes are on the crystal's structure and ground state.", "The magnetic order is undecided, since the lowest states are too close to rank with confidence.", "In its magnetic order, a distortion strains the crystal by up to 0.5%, which is averaged out in the structure that is given."]}, "run_times": {"this_property": ["r²SCAN relaxation in a fixed cell, 7 runs (16 atoms, 300 k-points, spin-polarised): from 38 s (3 steps) to 3.2 min (4 steps) on 16 vCPUs, summing to 9.8 min."]}}